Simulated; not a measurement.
{"formula": "TiRhSn", "space_group": "Cm", "property": "infrared spectrum", "method": {"name": "r²SCAN, from the harmonic vibrations at Γ and the Born charges", "program": "dft", "known_error": "In our tests of r²SCAN on 200 measured infrared and Raman lines of 41 crystals, half of the frequencies were within 1.6% and nine in ten within 7%, soft ones worst, but no intensity was compared with a measurement."}, "notes": ["By symmetry, the optical modes are 10A′ + 5A″, seen in both Raman and infrared spectra.", "The lines are at their harmonic, transverse frequencies. Stability away from Γ wasn't calculated. Intensities are areas, averaged over directions and for a mole of the formula as it's written. A relative one has the largest as 100. Brackets give the direction of the field that is absorbed. Only the main shares of the kinetic energy are given.", "The values leave out spin–orbit coupling.", "The remaining notes are on the crystal's structure and ground state.", "In an intermetallic compound, boride, carbide or silicide of a transition metal, the gap in r²SCAN can be too wide as well as too narrow."], "caution": "Some of these results are doubtful; see the notes after them.", "structure": {"cell": {"a": 7.623, "b": 4.558, "c": 7.379, "beta": 120.02}, "sites": [["Ti", "2a", 0, 0, 0], ["Ti", "2a", 0.0903, 0, 0.5103], ["Rh", "2a", 0.2863, 0, 0.9127], ["Rh", "2a", 0.3385, 0, 0.3526], ["Sn", "2a", 0.5549, 0, 0.7695], ["Sn", "2a", 0.6439, 0, 0.2819]], "relaxed_in": "r²SCAN", "starting_structure": "a calculated one from the Alexandria database"}, "values": {"infrared_active_lines": 15, "strongest_line_cm-1": 239, "its_intensity_km_per_mol": 324, "total_intensity_km_per_mol": 1557, "highest_polar_longitudinal_frequency_cm-1": 280, "lines": [{"frequency_cm-1": 94, "symmetry": "A′ (⊥ b)", "relative_intensity": 2, "raman_active": true, "kinetic_energy": "Sn 53%, Rh 36%"}, {"frequency_cm-1": 102, "symmetry": "A″ (∥ b)", "relative_intensity": 0, "raman_active": true, "kinetic_energy": "Rh 56%, Sn 43%"}, {"frequency_cm-1": 141, "symmetry": "A′ (⊥ b)", "relative_intensity": 16, "raman_active": true, "kinetic_energy": "Sn 79%, Rh 20%"}, {"frequency_cm-1": 161, "symmetry": "A′ (⊥ b)", "relative_intensity": 42, "raman_active": true, "kinetic_energy": "Rh 62%, Sn 34%"}, {"frequency_cm-1": 179, "symmetry": "A″ (∥ b)", "relative_intensity": 30, "raman_active": true, "kinetic_energy": "Rh 48%, Sn 47%"}, {"frequency_cm-1": 182, "symmetry": "A′ (⊥ b)", "relative_intensity": 11, "raman_active": true, "kinetic_energy": "Sn 50%, Rh 32%, Ti 18%"}, {"frequency_cm-1": 197, "symmetry": "A′ (⊥ b)", "relative_intensity": 9, "raman_active": true, "kinetic_energy": "Rh 61%, Sn 32%"}, {"frequency_cm-1": 206, "symmetry": "A′ (⊥ b)", "relative_intensity": 15, "raman_active": true, "kinetic_energy": "Rh 48%, Ti 40%"}, {"frequency_cm-1": 206, "symmetry": "A″ (∥ b)", "relative_intensity": 17, "raman_active": true, "kinetic_energy": "Ti 85%"}, {"frequency_cm-1": 213, "symmetry": "A″ (∥ b)", "relative_intensity": 71, "raman_active": true, "kinetic_energy": "Rh 40%, Ti 32%, Sn 28%"}, {"frequency_cm-1": 219, "symmetry": "A′ (⊥ b)", "relative_intensity": 26, "raman_active": true, "kinetic_energy": "Sn 41%, Ti 40%, Rh 18%"}, {"frequency_cm-1": 224, "symmetry": "A′ (⊥ b)", "relative_intensity": 94, "raman_active": true, "kinetic_energy": "Ti 76%, Rh 20%"}, {"frequency_cm-1": 239, "symmetry": "A′ (⊥ b)", "relative_intensity": 100, "raman_active": true, "kinetic_energy": "Ti 77%, Rh 20%"}, {"frequency_cm-1": 252, "symmetry": "A″ (∥ b)", "relative_intensity": 17, "raman_active": true, "kinetic_energy": "Ti 59%, Sn 33%"}, {"frequency_cm-1": 260, "symmetry": "A′ (⊥ b)", "relative_intensity": 32, "raman_active": true, "kinetic_energy": "Ti 89%"}]}, "ground_state": {"method": "r²SCAN", "program": "dft", "energy_above_hull_meV_per_atom": 9, "magnetic_order": "none"}, "notes_on_the_results": {"notes": ["The second strongest line, at 224 cm⁻¹, is 94% as strong as the strongest, so a small error could make them change places.", "The Born charges, as means over directions and each element's atoms, are 3.27 for Ti, −5.19 for Rh and 1.92 for Sn. A line's dipole needn't follow from the mean Born charges, since their principal values run from 2.48 to 4.45 for Ti and from 1.29 to 3.23 for Sn.", "The remaining notes are on the crystal's structure and ground state.", "Learned potentials relaxed some other structures of this formula and put them higher, and DFT didn't calculate them, so one may still be lower."]}, "run_times": {"this_property": ["r²SCAN DFPT Γ-point phonons, permittivity and Born charges with their ground state (6 atoms, 375 k-points, further k-points of its own for the field's response): 78 s on 16 vCPUs (AMD EPYC)."]}}